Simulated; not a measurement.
{"formula": "ZrTi3C2Sb2", "space_group": "P3m1", "property": "optical response and colour of a metal", "method": {"name": "r²SCAN", "program": "dft", "known_error": "In our tests on 21 metals, its reflectance near 633 nm missed the measured one by 4 percentage points in the median, but by 19 to 28 in copper, TiN and AuAl₂, and in an earlier test by 38 in VN."}, "notes": ["The spectrum is that of independent particles, without local fields or spin–orbit coupling. The free electrons' damping isn't calculated, but taken as 0.1 eV. The transitions between bands are smeared by 0.1 eV, and their lifetimes, which would smooth peaks and dips, are left out.", "A reflectance is a flat surface's at normal incidence, and the colour is that of its mirror reflection in daylight. They and ε are means over polarisations. The film is free-standing and has that mean ε, and the sunlight is AM1.5G. The sphere is far smaller than the wavelength, and a value for a range is a mean over photon energy. The dip is the lowest clear local minimum from 390 to 750 nm, and its place is only rough.", "The lowest plasmon is taken as the first energy at which ε₁ rises through zero with an ε₂ under 2, or under 5 if that zero is sharp. The strongest peak of energy loss can lie far higher. Over 8 eV ε₁ often grazes zero, so the plasmon can be many eV wide, and another zero could have counted. Its energy hasn't been tested against measurement."], "values": {"unscreened_plasma_energy_of_free_electrons_eV": 4.66, "least_unscreened_plasma_energy_over_polarisations_eV": 3.46, "polarisation_of_plasmon_and_onset": "across c", "lowest_plasmon_eV": 18.84, "interband_onset_eV": null, "reflectance_percent": {"450 nm": 42, "550 nm": 51, "633 nm": 57, "650 nm": 57}, "permittivity_at_633_nm": {"ε1": -3.6, "ε2": 20}, "dip_in_reflectance": {"wavelength_nm": 480, "reflectance_percent": 40}, "interband_ε2": {"0.5 eV": 46, "0.75 eV": 36, "1 eV": 32, "1.25 eV": 30, "1.5 eV": 23, "2 eV": 19, "3 eV": 13, "5 eV": 12}, "plasmonic_quality_−ε1/ε2_at_633_nm": 0.18, "colour_CIELAB": {"L*": 77, "a*": 4, "b*": 11, "C*": 11}, "sunlight_absorbed_by_an_opaque_piece_percent": 43, "daylight_through_a_10_nm_film_percent": 31, "width_of_hyperbolic_range_eV": 0.0, "absorption_of_a_small_sphere_in_water_um2_per_um3": {"400 to 700 nm": 16, "700 to 1350 nm": 5.5}, "mean_interband_ε2_from_800_to_2500_nm": 33}, "structure": {"cell": {"a": 3.295, "c": 13.347}, "sites": [["Zr", "1a", 0, 0, 0], ["Ti", "1a", 0, 0, 0.3394], ["Ti", "1b", "1/3", "2/3", 0.4999], ["Ti", "1b", "1/3", "2/3", 0.8247], ["C", "1c", "2/3", "1/3", 0.4197], ["C", "1c", "2/3", "1/3", 0.9034], ["Sb", "1a", 0, 0, 0.6623], ["Sb", "1b", "1/3", "2/3", 0.1774]], "relaxed_in": "r²SCAN", "starting_structure": "a calculated one from the Open Quantum Materials Database"}, "ground_state": {"method": "r²SCAN", "program": "dft", "energy_above_hull_meV_per_atom": 59, "magnetic_order": "none"}, "notes_on_the_results": {"notes": ["The free electrons' plasma energy is 4.66 eV (5.2 across c and 3.5 along c). The plasmon is given for light polarised across c, where the crystal conducts best. That polarisation's ε₁ first rises through zero at 2.44 eV, but with an ε₂ of 12 that is too damped to count as a plasmon. The lowest zero that is sharp, or has little loss, is the plasmon at 18.84 eV.", "Up to 8 eV, the mean ε₂ of the transitions between bands has a local peak of 14 at 4.1 eV. For light polarised across c, the ε₂ of the transitions between bands is already over 1 at 0.3 eV, the lowest energy that is looked at, so no onset is given. A clear window, in which it stays under 1 just above the plasmon, is looked for only where the plasmon lies under 5 eV.", "At 633 nm, depending on the polarisation, it reflects 59% across c and 54% along c, a contrast of 5 points.", "Between 0.5 and 5 eV, a small sphere of it in water absorbs with its most prominent peak at 2.40 eV, where its cross-section for each volume is 21 μm² per μm³ and ε is 0.59 + 9.4i for the polarisation that absorbs most. By 5 eV that cross-section has risen further, to 43. The sphere's plasmon needs ε₁ near −3.5 and a small ε₂.", "From 4.09 eV to 4.86 eV, ε₁ is negative for one polarisation and positive for another, and that is the widest of several such stretches. But to count as hyperbolic it has to be larger in size than ε₂ in both, and no such range is 0.05 eV wide. Within that stretch it comes nearest at 4.52 eV, where ε is −2.3 + 12i across c and 4.9 + 17i along c."]}, "run_times": {"this_property": ["r²SCAN single point with independent-particle optics (8 atoms, 676 k-points, 104 bands, k·p interpolation between the k-points): 1.8 min on 4 vCPUs (AMD EPYC)."]}}